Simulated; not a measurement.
{"title": "Mg in place of Ga, by its depth in H-covered GaN(000-1)", "sort": "surface segregation", "process": "epitaxy on GaN from the vapour, or its doping, pretreatment or contamination", "equation": "Mg (deep) + Ga (shallow) → Mg (shallow) + Ga (deep)", "surface": "H-covered GaN(000-1): the face that ends in N. Three top atoms in four bear H.", "series": [{"series": "surface segregation, as the face changes (dopant: Mg; its sublattice: cation sites; crystal: GaN; cover: H)", "what_changes": "the face", "here": "(000-1), with one top atom in four uncovered"}, {"series": "surface segregation, as the dopant changes (its sublattice: cation sites; crystal: GaN; face: (000-1); cover: H; with one top atom in four uncovered)", "what_changes": "the dopant", "here": "Mg"}], "method": {"slab": "The slab has 10 atomic layers, and was built at the bulk's r²SCAN+rVV10 lattice constants. Its lowest two layers are held, as is the underside's ending of H on three dangling bonds in four and NH₃ on the fourth. The top's reconstruction and cover were chosen, and weren't tested against others. The dopant was relaxed from the lattice's sites. No other form, such as an interstitial, was searched for. For this record DFT relaxed all but the 45 held atoms of the slab's 150 (Ga₅₉MgN₆₃H₂₇), in a periodic cell of 11.01 by 11.01 Å at 120° (1.05 nm²) that is 27.5 Å high.", "dft": "Plane-wave PAW DFT in our DFT code, with a cutoff of 510 eV (around which the plane waves fade out), a 2×2 mesh of k-points shifted from Γ by 0.5 and 0.5 of a step, Gaussian smearing of 0.02 eV and a dipole correction. Structures were converged on r²SCAN+rVV10's own forces, to 0.03 eV/Å unless a doubt says otherwise, by our optimiser, in which a learned potential only chooses the next point. Each energy is then a single point with a search for lower electronic states, magnetic ones included. The values in HSE06-D3(BJ), rev-vdW-DF2 and RPBE are such single points on r²SCAN+rVV10's structures, and not those methods' own minima or saddles. RPBE has no dispersion term, so can put a state that dispersion binds, as it does a large adsorbed molecule, far too high.", "search": "Each slab was relaxed by DFT from the built lattice, with no search for rebuilt forms, so a lower form may exist."}, "known_errors": ["This sort of step missed our check against measurements. Against 6 measured segregation enthalpies on Si(001) and Ge(001), r²SCAN+rVV10 was off by 0.29 eV on average (53% of their mean size), and too low in 4. On the same structures the error was 0.30 eV (53%) in HSE06-D3(BJ), 0.26 eV (47%) in rev-vdW-DF2, 0.28 eV (51%) in RPBE. Of 9 differences over 0.3 eV between those cases, r²SCAN+rVV10 had the right sign in 8, and was off by 0.39 eV (72%) on average. The references are all one laboratory's, from growth that may not have reached equilibrium, and no compound was checked.", "On our structures, mostly of non-metals, VASP's single points repeated 133 of r²SCAN+rVV10's barriers to 0.008 eV on average (1% of their mean size), and 159 reaction energies to 0.012 eV (1%). A finer k-mesh moved such values by under 0.01 eV on average (under 1%), and by 0.17 eV at most.", "Segregation energies can depend more on the k-mesh than that average, where the dopant gives a carrier. A dopant can also give its carrier to the surface's own states, and its energy then needn't have levelled off by the deep reference's layer.", "Energies are electronic ones, extrapolated to no smearing, with no zero-point, thermal or entropy terms and no spin–orbit coupling. They hold for this slab and coverage, and the slab's size wasn't varied for this case."], "doubts": ["This thin slab has an unscreened field from the crystal's polarisation, which a thick film lacks. It shifts a charged dopant's energy with depth, so these values aren't a thick film's.", "Some of these results are doubtful; see the notes after them."], "values": [{"quantity": "segregation energy to the second atomic layer", "definition": "The neutral slab's energy with the Mg atom there, less that with it in the sixth atomic layer, so it's negative where the shallower site is favoured. There is one Mg atom to 105 Å² of the face, so neither state is the dilute bulk's. Where a layer has several such sites, the lowest counts. A state whose carrier was spread out was also relaxed from the structure and moments of one in which it's trapped.", "eV": {"r²SCAN+rVV10": -0.58, "HSE06-D3(BJ)": -1.03, "rev-vdW-DF2": -0.3, "RPBE": -0.27}, "agreement": "The slab's 3 methods with dispersion agree on the sign, and span 0.73 eV, or 126% of r²SCAN+rVV10's value. RPBE, without dispersion, has the same sign as r²SCAN+rVV10."}, {"quantity": "segregation energy to the fourth atomic layer", "definition": "As for the value before, at this site.", "eV": {"r²SCAN+rVV10": -0.24, "HSE06-D3(BJ)": -0.68, "rev-vdW-DF2": -0.03, "RPBE": -0.03}, "agreement": "The slab's 3 methods with dispersion agree on the sign, and span 0.65 eV, or 271% of r²SCAN+rVV10's value."}], "notes": ["HSE06-D3(BJ)'s values are less sure, since the program warned of the state “Mg in the sixth atomic layer” (excitonic instability).", "In HSE06-D3(BJ) the total moment of the state “Mg in the sixth atomic layer” doesn't fit the number of electrons, since levels are partly filled over the k-points. A state with a gap may lie lower in that method."], "states": {"about": "All of these are r²SCAN+rVV10's, unless a key names another method. An atom's number is its place in the cell, and a bonded neighbour is any atom within about 1.3 times the sum of the covalent radii, which at a saddle can be a mere contact. Atoms' moments are Hirshfeld's. A slab's gap and edges are those of the whole thin slab at its k-points, surface states and underside included, so they aren't the material's own. Those points omit Γ, so they can overstate even the slab's gap, and serve only to compare states. The dipole is the whole cell's, and is positive where its positive end is on top.", "each": [{"state": "Mg in the second atomic layer", "formula": "Ga₅₉MgN₆₃H₂₇", "forms_relaxed_by_dft": 2, "bonded_neighbours_Å": {"Mg18": "N4 2.03, N8 2.04, N5 2.04, N30 2.05"}, "bader_charges_e": {"Mg18": 1.7}, "moments_muB": {"cell": 1.0, "N10": 0.7}, "gap_eV": {"r²SCAN+rVV10": 0.46, "HSE06-D3(BJ)": 1.3}, "band_edges_from_the_vacuum_eV": {"r²SCAN+rVV10": {"highest_filled": -4.24, "lowest_empty": -3.78}, "HSE06-D3(BJ)": {"highest_filled": -4.65, "lowest_empty": -3.35}}, "dipole_e_Å": 0.27, "positions_Å": "N4 4.65 1.48 19.31; N5 1.73 3.17 19.32; N8 4.64 4.85 19.32; Mg18 3.68 3.17 18.72; N30 3.67 3.18 16.67"}, {"state": "Mg in the fourth atomic layer", "formula": "Ga₅₉MgN₆₃H₂₇", "forms_relaxed_by_dft": 2, "bonded_neighbours_Å": {"Mg37": "N49 2.03, N35 2.04, N27 2.04, N25 2.04"}, "bader_charges_e": {"Mg37": 1.7}, "moments_muB": {"cell": 1.0, "N1": 0.68}, "gap_eV": {"r²SCAN+rVV10": 0.28, "HSE06-D3(BJ)": 1.05}, "band_edges_from_the_vacuum_eV": {"r²SCAN+rVV10": {"highest_filled": -3.85, "lowest_empty": -3.57}, "HSE06-D3(BJ)": {"highest_filled": -4.21, "lowest_empty": -3.16}}, "dipole_e_Å": 0.51, "positions_Å": "N25 3.76 0.00 16.73; N27 0.87 1.67 16.73; N35 0.87 -1.67 16.73; Mg37 1.83 0.00 16.06; N49 1.83 0.00 14.03"}, {"state": "Mg in the sixth atomic layer", "formula": "Ga₅₉MgN₆₃H₂₇", "forms_relaxed_by_dft": 3, "bonded_neighbours_Å": {"Mg63": "N75 2.03, N51 2.03, N49 2.03, N53 2.04"}, "bader_charges_e": {"Mg63": 1.69}, "gap_eV": {"r²SCAN+rVV10": 0.0, "HSE06-D3(BJ)": 0.0}, "dipole_e_Å": 0.17, "positions_Å": "N49 1.88 -0.08 14.14; N51 -1.01 1.59 14.13; N53 1.88 3.26 14.13; Mg63 0.91 1.58 13.48; N75 0.92 1.59 11.45"}]}, "notes_on_the_results": {"doubts": ["In the deep reference the dopant's carrier is spread out, while with the dopant in some shallower sites it's trapped on one other atom. Those values include that trapping, which a hybrid tends to favour."]}, "run_times": ["r²SCAN+rVV10 relaxation in our DFT code, with the learned potential PET-MAD choosing the steps, 7 runs (150 atoms): 550 to 2,129 s each on 16 vCPUs (AMD EPYC 9755, AMD EPYC 9R45, Intel Xeon, Intel Xeon 6975P-C).", "r²SCAN+rVV10 single point in our DFT code, with a search for lower electronic states, 7 runs (150 atoms): 308 to 617 s each on 16 vCPUs (AMD EPYC, Intel Xeon).", "rev-vdW-DF2 single point in our DFT code, with a search for lower electronic states, 3 runs (150 atoms): 313 to 499 s each on 16 vCPUs (AMD EPYC, Intel Xeon).", "RPBE single point in our DFT code, with a search for lower electronic states, 3 runs (150 atoms): 129 to 346 s each on 16 vCPUs (AMD EPYC, Intel Xeon).", "HSE06-D3(BJ) single point in our DFT code, with a search for lower electronic states, 3 runs (150 atoms): 1,168 to 1,764 s each on 32 vCPUs (AMD EPYC, AMD EPYC 9755, Intel Xeon)."]}